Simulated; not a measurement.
{"formula": "Li2USn3Se6", "space_group": "C2/m", "property": "Bader charges", "method": {"name": "r²SCAN+rVV10, with Bader's analysis of the density", "program": "our DFT code", "known_error": "In our tests on over 100 crystals, our DFT code's and VASP's mean charges of an element differed by 0.01 e in the median, and by about 0.3 e at most, in perchlorates, where our DFT code's match a calculation with all the electrons."}, "notes": ["A Bader charge is not an oxidation state: in a salt it's usually smaller, and in an alloy it also counts how the atoms share the space.", "Our own script averages the atoms' charges, and gives any maximum of the density on a bond between two like atoms of a non-metal or metalloid to those atoms.", "The values leave out spin–orbit coupling.", "The remaining notes are on the crystal's structure and ground state.", "A partly filled 5f shell has several states in r²SCAN, and a calculation can end in one that is up to 0.1 eV per atom above the lowest, with another gap and another ranking of the magnetic orders.", "The ground state's moments on uranium are the spins alone, without the orbital moments that spin–orbit coupling brings. The real moments on uranium, and their order, may be quite different, or they may vanish.", "r²SCAN puts the filled 5f levels of uranium too high and the empty ones too low, so the real gap may be much wider than r²SCAN's.", "r²SCAN+rVV10 can choose the wrong magnetic order, or give one to a crystal that really has none."], "caution": "The crystal's structure or ground state is in some doubt; see the notes after the results.", "structure": {"cell": {"a": 7.09, "b": 12.279, "c": 7.351, "beta": 108.08}, "sites": [["Li", "4g", 0, 0.3228, 0], ["U", "2a", 0, 0, 0], ["Sn", "2d", 0, 0.5, 0.5], ["Sn", "4h", 0, 0.1639, 0.5], ["Se", "4i", 0.2413, 0, 0.7504], ["Se", "8j", 0.2419, 0.1618, 0.2289]], "relaxed_in": "r²SCAN+rVV10", "starting_structure": "a calculated one from the Alexandria database"}, "values": {"mean_charges_e": {"Li": 0.91, "U": 1.91, "Sn": 0.97, "Se": -1.11}, "mean_basin_volumes_Å3": {"Li": 4.3, "U": 21.0, "Sn": 23.2, "Se": 34.2}}, "ground_state": {"method": "r²SCAN+rVV10", "program": "our DFT code", "energy_above_hull_meV_per_atom": 54, "magnetic_order": "antiferromagnetic"}, "notes_on_the_results": {"notes": ["The remaining notes are on the crystal's structure and ground state.", "The ground state's band edges weren't searched for again with spin–orbit coupling, so its gap with that may be too wide."]}, "run_times": {"this_property": ["Our DFT code, r²SCAN+rVV10 single point with Bader charges (24 atoms, 80 k-points, spin-polarised): 22 min on 16 vCPUs (Intel Xeon)."]}}